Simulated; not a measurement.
{"series": "X• + H₂ → X–H + H (X is the site's own atom), at the dangling bond that H102 leaves in a stack of HfO₂/SiO₂ on Si(001), and in stacks of the same bonding, by the channel's share of Ge", "what_changes": "the channel's share of Ge", "about": "These values are gathered from the members' own records, and the series may have further members that aren't given here. A pair of members is compared in the methods that have both. The methods disagree on it if two put it in opposite orders, each by more than any stated margin, and it's otherwise too close to tell if one is within that margin. Signs are counted likewise. A percentage is null where the mean size is within the margin. Agreement between methods doesn't show that they're right.", "quantities": [{"quantity": "the barrier from the start, in eV", "methods_and_checks": ["Plane-wave PAW DFT, with waves that fade out about a cutoff of 510 eV and end at 561, the one k-point (¼, ¼, ¼) and 0.01 eV of Gaussian smearing. A learned potential proposed each route, and r²SCAN and HSE06 each relaxed its ends and its elastic band, unless a member's note says otherwise. The other hybrids are single points on HSE06's path, and the other functionals on r²SCAN's. Each member has its own lowest route, so the partner atoms can differ, as well as what the series changes. A route has a start and an end. Each is this route's own local minimum, with the reactants or the products side by side, and their lowest form can lie well under it. A site alone was relaxed once from the clean stack's structure, with no search for lower forms. Against 10 measured activation energies of H₂'s reaction with dangling bonds and of the H's loss, with zero-point terms, HSE06 was 0.35 eV off on average (16% of their size). That missed our marks, but beat predicting no change between like cases. The others' mean misses were: HISS 0.36 eV (17%), r²SCAN 0.39 eV (18%). At the Si and Ge of a channel, its barriers counted from H₂ in the gas were on average 0.33 eV too low (21%), and its energies to free an H atom 0.48 eV too high (18%). Some of the measured barriers count from H₂ dissolved in the oxide, which could move that first error by 0.1 eV (6%) either way. Those are all in Si, SiGe, SiC or SiO₂, and no other material's, passivant's or step's energy was checked."], "members": [{"member": "0%: a dangling bond on Si, backed by two Si and one O, with Si", "note": "In HSE06 and r²SCAN the H that is given off ends bonded to Si84, and not as a free atom.", "HSE06": 1.23, "HISS": 1.37, "LC-ωPBE": 1.44, "r²SCAN": 1.18, "r²SCAN+rVV10": 1.17, "RPBE": 1.18}, {"member": "25%: a dangling bond on Si, backed by one Ge, one O and one Si, with Si₀.₇₅Ge₀.₂₅", "note": "In HSE06 and r²SCAN the H that is given off ends bonded to Si84, and not as a free atom.", "HSE06": 0.86, "HISS": 1.03, "LC-ωPBE": 1.15, "r²SCAN": 0.81, "r²SCAN+rVV10": 0.8, "RPBE": 0.77}, {"member": "50%: a dangling bond on Si, backed by one Ge, one O and one Si, with Si₀.₅Ge₀.₅", "note": "In HSE06 and r²SCAN the H that is given off ends bonded to Ge84, and not as a free atom.", "HSE06": 0.9, "HISS": 1.06, "LC-ωPBE": 1.2, "r²SCAN": 0.85, "r²SCAN+rVV10": 0.85, "RPBE": 0.82}], "agreement": {"margin": 0.05, "all methods": {"on_each_member's_sign": {"agree": 3, "disagree": 0}, "on_each_pair's_order": {"agree": 2, "disagree": 0, "too_close_to_tell": 1}}, "HISS against HSE06": {"on_each_member's_sign": {"agree": 3, "disagree": 0}, "on_each_pair's_order": {"agree": 2, "disagree": 0, "too_close_to_tell": 1}, "mean_difference": 0.157, "mean_absolute_difference_as_percent_of_the_mean_size": 15.7, "mean_absolute_difference_in_changes_between_members_as_percent_of_their_mean_size": 8.1}, "LC-ωPBE against HSE06": {"on_each_member's_sign": {"agree": 3, "disagree": 0}, "on_each_pair's_order": {"agree": 2, "disagree": 0, "too_close_to_tell": 1}, "mean_difference": 0.267, "mean_absolute_difference_as_percent_of_the_mean_size": 26.8, "mean_absolute_difference_in_changes_between_members_as_percent_of_their_mean_size": 24.3}, "r²SCAN against HSE06": {"on_each_member's_sign": {"agree": 3, "disagree": 0}, "on_each_pair's_order": {"agree": 2, "disagree": 0, "too_close_to_tell": 1}, "mean_difference": -0.05, "mean_absolute_difference_as_percent_of_the_mean_size": 5.0, "mean_absolute_difference_in_changes_between_members_as_percent_of_their_mean_size": 0.0}, "r²SCAN+rVV10 against HSE06": {"on_each_member's_sign": {"agree": 3, "disagree": 0}, "on_each_pair's_order": {"agree": 2, "disagree": 0, "too_close_to_tell": 1}, "mean_difference": -0.0567, "mean_absolute_difference_as_percent_of_the_mean_size": 5.7, "mean_absolute_difference_in_changes_between_members_as_percent_of_their_mean_size": 2.7}, "RPBE against HSE06": {"on_each_member's_sign": {"agree": 3, "disagree": 0}, "on_each_pair's_order": {"agree": 2, "disagree": 0, "too_close_to_tell": 1}, "mean_difference": -0.0733, "mean_absolute_difference_as_percent_of_the_mean_size": 7.4, "mean_absolute_difference_in_changes_between_members_as_percent_of_their_mean_size": 10.8}}}, {"quantity": "the reverse barrier, in eV", "methods_and_checks": ["Plane-wave PAW DFT, with waves that fade out about a cutoff of 510 eV and end at 561, the one k-point (¼, ¼, ¼) and 0.01 eV of Gaussian smearing. A learned potential proposed each route, and r²SCAN and HSE06 each relaxed its ends and its elastic band, unless a member's note says otherwise. The other hybrids are single points on HSE06's path, and the other functionals on r²SCAN's. Each member has its own lowest route, so the partner atoms can differ, as well as what the series changes. A route has a start and an end. Each is this route's own local minimum, with the reactants or the products side by side, and their lowest form can lie well under it. A site alone was relaxed once from the clean stack's structure, with no search for lower forms. Against 10 measured activation energies of H₂'s reaction with dangling bonds and of the H's loss, with zero-point terms, HSE06 was 0.35 eV off on average (16% of their size). That missed our marks, but beat predicting no change between like cases. The others' mean misses were: HISS 0.36 eV (17%), r²SCAN 0.39 eV (18%). At the Si and Ge of a channel, its barriers counted from H₂ in the gas were on average 0.33 eV too low (21%), and its energies to free an H atom 0.48 eV too high (18%). Some of the measured barriers count from H₂ dissolved in the oxide, which could move that first error by 0.1 eV (6%) either way. Those are all in Si, SiGe, SiC or SiO₂, and no other material's, passivant's or step's energy was checked."], "members": [{"member": "0%: a dangling bond on Si, backed by two Si and one O, with Si", "note": "In HSE06 and r²SCAN the H that is given off ends bonded to Si84, and not as a free atom.", "HSE06": 0.73, "HISS": 0.86, "LC-ωPBE": 0.9, "r²SCAN": 0.7, "r²SCAN+rVV10": 0.69, "RPBE": 0.58}, {"member": "25%: a dangling bond on Si, backed by one Ge, one O and one Si, with Si₀.₇₅Ge₀.₂₅", "note": "In HSE06 and r²SCAN the H that is given off ends bonded to Si84, and not as a free atom.", "HSE06": 0.85, "HISS": 1.02, "LC-ωPBE": 1.13}, {"member": "50%: a dangling bond on Si, backed by one Ge, one O and one Si, with Si₀.₅Ge₀.₅", "note": "In HSE06 and r²SCAN the H that is given off ends bonded to Ge84, and not as a free atom.", "HSE06": 0.72, "HISS": 0.89, "LC-ωPBE": 1.03, "r²SCAN": 0.67}], "agreement": {"margin": 0.05, "all methods": {"on_each_member's_sign": {"agree": 3, "disagree": 0}, "on_each_pair's_order": {"agree": 2, "disagree": 0, "too_close_to_tell": 1}}, "HISS against HSE06": {"on_each_member's_sign": {"agree": 3, "disagree": 0}, "on_each_pair's_order": {"agree": 2, "disagree": 0, "too_close_to_tell": 1}, "mean_difference": 0.157, "mean_absolute_difference_as_percent_of_the_mean_size": 20.4, "mean_absolute_difference_in_changes_between_members_as_percent_of_their_mean_size": 30.8}, "LC-ωPBE against HSE06": {"on_each_member's_sign": {"agree": 3, "disagree": 0}, "on_each_pair's_order": {"agree": 2, "disagree": 0, "too_close_to_tell": 1}, "mean_difference": 0.253, "mean_absolute_difference_as_percent_of_the_mean_size": 33.0, "mean_absolute_difference_in_changes_between_members_as_percent_of_their_mean_size": 107.7}, "r²SCAN against HSE06": {"on_each_member's_sign": {"agree": 2, "disagree": 0}, "on_each_pair's_order": {"agree": 0, "disagree": 0, "too_close_to_tell": 1}, "mean_difference": -0.04, "mean_absolute_difference_as_percent_of_the_mean_size": 5.5, "mean_absolute_difference_in_changes_between_members_as_percent_of_their_mean_size": null}}}, {"quantity": "the reaction energy, in eV", "methods_and_checks": ["Plane-wave PAW DFT, with waves that fade out about a cutoff of 510 eV and end at 561, the one k-point (¼, ¼, ¼) and 0.01 eV of Gaussian smearing. A learned potential proposed each route, and r²SCAN and HSE06 each relaxed its ends and its elastic band, unless a member's note says otherwise. The other hybrids are single points on HSE06's path, and the other functionals on r²SCAN's. Each member has its own lowest route, so the partner atoms can differ, as well as what the series changes. A route has a start and an end. Each is this route's own local minimum, with the reactants or the products side by side, and their lowest form can lie well under it. A site alone was relaxed once from the clean stack's structure, with no search for lower forms. Against 10 measured activation energies of H₂'s reaction with dangling bonds and of the H's loss, with zero-point terms, HSE06 was 0.35 eV off on average (16% of their size). That missed our marks, but beat predicting no change between like cases. The others' mean misses were: HISS 0.36 eV (17%), r²SCAN 0.39 eV (18%). At the Si and Ge of a channel, its barriers counted from H₂ in the gas were on average 0.33 eV too low (21%), and its energies to free an H atom 0.48 eV too high (18%). Some of the measured barriers count from H₂ dissolved in the oxide, which could move that first error by 0.1 eV (6%) either way. Those are all in Si, SiGe, SiC or SiO₂, and no other material's, passivant's or step's energy was checked."], "members": [{"member": "0%: a dangling bond on Si, backed by two Si and one O, with Si", "note": "In HSE06 and r²SCAN the H that is given off ends bonded to Si84, and not as a free atom.", "HSE06": 0.5, "HISS": 0.52, "LC-ωPBE": 0.55, "r²SCAN": 0.48, "r²SCAN+rVV10": 0.49, "RPBE": 0.6}, {"member": "25%: a dangling bond on Si, backed by one Ge, one O and one Si, with Si₀.₇₅Ge₀.₂₅", "note": "In HSE06 and r²SCAN the H that is given off ends bonded to Si84, and not as a free atom.", "HSE06": 0.01, "HISS": 0.01, "LC-ωPBE": 0.02}, {"member": "50%: a dangling bond on Si, backed by one Ge, one O and one Si, with Si₀.₅Ge₀.₅", "note": "In HSE06 and r²SCAN the H that is given off ends bonded to Ge84, and not as a free atom.", "HSE06": 0.18, "HISS": 0.17, "LC-ωPBE": 0.17, "r²SCAN": 0.19}], "agreement": {"margin": 0.05, "all methods": {"on_each_member's_sign": {"agree": 2, "disagree": 0, "too_close_to_tell": 1}, "on_each_pair's_order": {"agree": 3, "disagree": 0}}, "HISS against HSE06": {"on_each_member's_sign": {"agree": 2, "disagree": 0, "too_close_to_tell": 1}, "on_each_pair's_order": {"agree": 3, "disagree": 0}, "mean_difference": 0.00333, "mean_absolute_difference_as_percent_of_the_mean_size": 4.3, "mean_absolute_difference_in_changes_between_members_as_percent_of_their_mean_size": 6.1}, "LC-ωPBE against HSE06": {"on_each_member's_sign": {"agree": 2, "disagree": 0, "too_close_to_tell": 1}, "on_each_pair's_order": {"agree": 3, "disagree": 0}, "mean_difference": 0.0167, "mean_absolute_difference_as_percent_of_the_mean_size": 10.1, "mean_absolute_difference_in_changes_between_members_as_percent_of_their_mean_size": 12.2}, "r²SCAN against HSE06": {"on_each_member's_sign": {"agree": 2, "disagree": 0}, "on_each_pair's_order": {"agree": 1, "disagree": 0}, "mean_difference": -0.005, "mean_absolute_difference_as_percent_of_the_mean_size": 4.4, "mean_absolute_difference_in_changes_between_members_as_percent_of_their_mean_size": 9.4}}}, {"quantity": "the top's height over the separated reactants, with the site neutral, any molecule in the gas and any carrier at the band edge of the material that each member names, in eV", "methods_and_checks": ["Plane-wave PAW DFT, with waves that fade out about a cutoff of 510 eV and end at 561, the one k-point (¼, ¼, ¼) and 0.01 eV of Gaussian smearing. A learned potential proposed each route, and r²SCAN and HSE06 each relaxed its ends and its elastic band, unless a member's note says otherwise. The other hybrids are single points on HSE06's path, and the other functionals on r²SCAN's. Each member has its own lowest route, so the partner atoms can differ, as well as what the series changes. A route has a start and an end. Each is this route's own local minimum, with the reactants or the products side by side, and their lowest form can lie well under it. A site alone was relaxed once from the clean stack's structure, with no search for lower forms. Against 10 measured activation energies of H₂'s reaction with dangling bonds and of the H's loss, with zero-point terms, HSE06 was 0.35 eV off on average (16% of their size). That missed our marks, but beat predicting no change between like cases. The others' mean misses were: HISS 0.36 eV (17%), r²SCAN 0.39 eV (18%). At the Si and Ge of a channel, its barriers counted from H₂ in the gas were on average 0.33 eV too low (21%), and its energies to free an H atom 0.48 eV too high (18%). Some of the measured barriers count from H₂ dissolved in the oxide, which could move that first error by 0.1 eV (6%) either way. Those are all in Si, SiGe, SiC or SiO₂, and no other material's, passivant's or step's energy was checked."], "members": [{"member": "0%: a dangling bond on Si, backed by two Si and one O, with Si", "note": "In HSE06 and r²SCAN the H that is given off ends bonded to Si84, and not as a free atom.", "HSE06": 1.02, "HISS": 1.13, "LC-ωPBE": 1.25, "r²SCAN": 0.92, "r²SCAN+rVV10": 0.82, "RPBE": 1.18}, {"member": "25%: a dangling bond on Si, backed by one Ge, one O and one Si, with Si₀.₇₅Ge₀.₂₅", "note": "In HSE06 and r²SCAN the H that is given off ends bonded to Si84, and not as a free atom.", "HSE06": 1.01, "HISS": 1.14, "LC-ωPBE": 1.29, "r²SCAN": 0.89, "r²SCAN+rVV10": 0.79, "RPBE": 1.15}, {"member": "50%: a dangling bond on Si, backed by one Ge, one O and one Si, with Si₀.₅Ge₀.₅", "note": "In HSE06 and r²SCAN the H that is given off ends bonded to Ge84, and not as a free atom.", "HSE06": 1.04, "HISS": 1.16, "LC-ωPBE": 1.33, "r²SCAN": 0.93, "r²SCAN+rVV10": 0.83, "RPBE": 1.18}], "agreement": {"margin": 0.05, "all methods": {"on_each_member's_sign": {"agree": 3, "disagree": 0}, "on_each_pair's_order": {"agree": 0, "disagree": 0, "too_close_to_tell": 3}}, "HISS against HSE06": {"on_each_member's_sign": {"agree": 3, "disagree": 0}, "on_each_pair's_order": {"agree": 0, "disagree": 0, "too_close_to_tell": 3}, "mean_difference": 0.12, "mean_absolute_difference_as_percent_of_the_mean_size": 11.7, "mean_absolute_difference_in_changes_between_members_as_percent_of_their_mean_size": null}, "LC-ωPBE against HSE06": {"on_each_member's_sign": {"agree": 3, "disagree": 0}, "on_each_pair's_order": {"agree": 0, "disagree": 0, "too_close_to_tell": 3}, "mean_difference": 0.267, "mean_absolute_difference_as_percent_of_the_mean_size": 26.1, "mean_absolute_difference_in_changes_between_members_as_percent_of_their_mean_size": null}, "r²SCAN against HSE06": {"on_each_member's_sign": {"agree": 3, "disagree": 0}, "on_each_pair's_order": {"agree": 0, "disagree": 0, "too_close_to_tell": 3}, "mean_difference": -0.11, "mean_absolute_difference_as_percent_of_the_mean_size": 10.7, "mean_absolute_difference_in_changes_between_members_as_percent_of_their_mean_size": null}, "r²SCAN+rVV10 against HSE06": {"on_each_member's_sign": {"agree": 3, "disagree": 0}, "on_each_pair's_order": {"agree": 0, "disagree": 0, "too_close_to_tell": 3}, "mean_difference": -0.21, "mean_absolute_difference_as_percent_of_the_mean_size": 20.5, "mean_absolute_difference_in_changes_between_members_as_percent_of_their_mean_size": null}, "RPBE against HSE06": {"on_each_member's_sign": {"agree": 3, "disagree": 0}, "on_each_pair's_order": {"agree": 0, "disagree": 0, "too_close_to_tell": 3}, "mean_difference": 0.147, "mean_absolute_difference_as_percent_of_the_mean_size": 14.3, "mean_absolute_difference_in_changes_between_members_as_percent_of_their_mean_size": null}}}, {"quantity": "the reaction energy between the separated reactants and products, in eV", "methods_and_checks": ["Plane-wave PAW DFT, with waves that fade out about a cutoff of 510 eV and end at 561, the one k-point (¼, ¼, ¼) and 0.01 eV of Gaussian smearing. A learned potential proposed each route, and r²SCAN and HSE06 each relaxed its ends and its elastic band, unless a member's note says otherwise. The other hybrids are single points on HSE06's path, and the other functionals on r²SCAN's. Each member has its own lowest route, so the partner atoms can differ, as well as what the series changes. A route has a start and an end. Each is this route's own local minimum, with the reactants or the products side by side, and their lowest form can lie well under it. A site alone was relaxed once from the clean stack's structure, with no search for lower forms. Against 10 measured activation energies of H₂'s reaction with dangling bonds and of the H's loss, with zero-point terms, HSE06 was 0.35 eV off on average (16% of their size). That missed our marks, but beat predicting no change between like cases. The others' mean misses were: HISS 0.36 eV (17%), r²SCAN 0.39 eV (18%). At the Si and Ge of a channel, its barriers counted from H₂ in the gas were on average 0.33 eV too low (21%), and its energies to free an H atom 0.48 eV too high (18%). Some of the measured barriers count from H₂ dissolved in the oxide, which could move that first error by 0.1 eV (6%) either way. Those are all in Si, SiGe, SiC or SiO₂, and no other material's, passivant's or step's energy was checked."], "members": [{"member": "0%: a dangling bond on Si, backed by two Si and one O, with Si", "note": "In HSE06 and r²SCAN the H that is given off ends bonded to Si84, and not as a free atom.", "HSE06": 1.01, "HISS": 0.93, "LC-ωPBE": 0.89, "r²SCAN": 1.12, "r²SCAN+rVV10": 1.09, "RPBE": 1.26}, {"member": "25%: a dangling bond on Si, backed by one Ge, one O and one Si, with Si₀.₇₅Ge₀.₂₅", "note": "In HSE06 and r²SCAN the H that is given off ends bonded to Si84, and not as a free atom.", "HSE06": 1.02, "HISS": 0.93, "LC-ωPBE": 0.88, "r²SCAN": 1.13, "r²SCAN+rVV10": 1.1, "RPBE": 1.28}, {"member": "50%: a dangling bond on Si, backed by one Ge, one O and one Si, with Si₀.₅Ge₀.₅", "note": "In HSE06 and r²SCAN the H that is given off ends bonded to Ge84, and not as a free atom.", "HSE06": 1.01, "HISS": 0.92, "LC-ωPBE": 0.87, "r²SCAN": 1.12, "r²SCAN+rVV10": 1.09, "RPBE": 1.27}], "agreement": {"margin": 0.05, "all methods": {"on_each_member's_sign": {"agree": 3, "disagree": 0}, "on_each_pair's_order": {"agree": 0, "disagree": 0, "too_close_to_tell": 3}}, "HISS against HSE06": {"on_each_member's_sign": {"agree": 3, "disagree": 0}, "on_each_pair's_order": {"agree": 0, "disagree": 0, "too_close_to_tell": 3}, "mean_difference": -0.0867, "mean_absolute_difference_as_percent_of_the_mean_size": 8.6, "mean_absolute_difference_in_changes_between_members_as_percent_of_their_mean_size": null}, "LC-ωPBE against HSE06": {"on_each_member's_sign": {"agree": 3, "disagree": 0}, "on_each_pair's_order": {"agree": 0, "disagree": 0, "too_close_to_tell": 3}, "mean_difference": -0.133, "mean_absolute_difference_as_percent_of_the_mean_size": 13.2, "mean_absolute_difference_in_changes_between_members_as_percent_of_their_mean_size": null}, "r²SCAN against HSE06": {"on_each_member's_sign": {"agree": 3, "disagree": 0}, "on_each_pair's_order": {"agree": 0, "disagree": 0, "too_close_to_tell": 3}, "mean_difference": 0.11, "mean_absolute_difference_as_percent_of_the_mean_size": 10.9, "mean_absolute_difference_in_changes_between_members_as_percent_of_their_mean_size": null}, "r²SCAN+rVV10 against HSE06": {"on_each_member's_sign": {"agree": 3, "disagree": 0}, "on_each_pair's_order": {"agree": 0, "disagree": 0, "too_close_to_tell": 3}, "mean_difference": 0.08, "mean_absolute_difference_as_percent_of_the_mean_size": 7.9, "mean_absolute_difference_in_changes_between_members_as_percent_of_their_mean_size": null}, "RPBE against HSE06": {"on_each_member's_sign": {"agree": 3, "disagree": 0}, "on_each_pair's_order": {"agree": 0, "disagree": 0, "too_close_to_tell": 3}, "mean_difference": 0.257, "mean_absolute_difference_as_percent_of_the_mean_size": 25.3, "mean_absolute_difference_in_changes_between_members_as_percent_of_their_mean_size": null}}}]}